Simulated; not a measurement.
{"formula": "ZrNbIn2", "space_group": "P4/mmm", "property": "Bader charges", "method": {"name": "r²SCAN, with Bader's analysis of the density", "program": "our DFT code", "known_error": "In our tests on over 100 crystals, our DFT code's and VASP's mean charges of an element differed by 0.01 e in the median, and by about 0.3 e at most, in perchlorates, where our DFT code's match a calculation with all the electrons."}, "notes": ["A Bader charge is not an oxidation state: in a salt it's usually smaller, and in an alloy it also counts how the atoms share the space.", "Our own script averages the atoms' charges, and gives any maximum of the density on a bond between two like atoms of a non-metal or metalloid to those atoms.", "Electrons between the atoms, as in an electride, count as an atom's unless the density has a maximum there."], "values": {"mean_charges_e": {"Zr": 1.09, "Nb": 0.2, "In": -0.64}, "mean_basin_volumes_Å3": {"Zr": 16.4, "Nb": 20.1, "In": 22.9}}, "structure": {"cell": {"a": 4.276, "c": 4.508}, "sites": [["Zr", "1a", 0, 0, 0], ["Nb", "1c", 0.5, 0.5, 0], ["In", "2e", 0, 0.5, 0.5]], "relaxed_in": "r²SCAN", "starting_structure": "a calculated one from the Alexandria database"}, "ground_state": {"method": "r²SCAN", "program": "our DFT code", "energy_above_hull_meV_per_atom": 66, "magnetic_order": "none"}, "run_times": {"this_property": ["Our DFT code, r²SCAN single point with Bader charges (4 atoms, 2,420 k-points): 26 s on 4 vCPUs (Intel Xeon)."]}}